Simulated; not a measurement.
{"formula": "BaS2O7", "space_group": "P-1", "property": "point defect", "of": {"defect": "N on O's site", "site": ["O", "2i", 0.1736, 0.5161, 0.8345]}, "method": {"name": "r²SCAN supercell at one k-point, searched from several starting structures in PBEsol, corrected for its size, and set against HSE06's band edges", "program": "VASP 6.6.1, with our DFT code for the band edges and the permittivity, and pydefect 0.10.1 for the correction", "known_error": "Twenty-four acceptors' levels were 0.26 eV from measured ones on average, and mostly too deep; formation energies were 0.5 eV off for Schottky and Frenkel pairs, nearly all in halides, and a like calculation of neutral oxygen vacancies was 0.8 eV off."}, "notes": ["Charges from +1 to −1 were calculated, in a supercell of 60 atoms whose images lie 10.8 Å apart. There, at one mean-value k-point, away from Γ, VASP relaxed eleven defect structures with PBEsol, and then, with r²SCAN, the best at each charge that the defect held. A relaxation stops, often at its first step in the second functional, once it is predicted to gain under 4 meV more in the first or 8 meV in the second, and that gain is counted. One that runs out of steps may have up to 50 meV left. The size correction (after Kumagai and Oba) uses a static permittivity of 4.4 to 7.7 by axis. Of three sites it is on the one that is lowest at a charge of −1, by 1.07 and 1.22 eV in PBEsol. Its other charges were started only there, and on another site its levels may differ. Of the seven sites that O has, only three were calculated.", "The remaining notes are on the crystal's structure and ground state.", "The gap in r²SCAN is typically 20 to 30% too narrow, by our tests."], "caution": "Some of these results are doubtful; see the notes after them.", "values": {"host_band_gap_eV": 7.02, "stable_charges": [1, 0, -1], "transition_levels": [{"charges": "+1/0", "above_valence_band_eV": 0.43, "below_conduction_band_eV": 6.59}, {"charges": "0/-1", "above_valence_band_eV": 2.51, "below_conduction_band_eV": 4.51}], "formation_energy_with_fermi_level_at_valence_band_top_eV": {"+1": 2.79, "0": 3.22, "-1": 5.73}, "formation_energy_with_fermi_level_in_mid_gap_eV": 2.22, "growth_for_these_energies": {"favours_the_defect": "most", "chemical_potentials_from_elements_at_0_K_eV": {"N": -1.03, "O": -1.59}, "in_equilibrium_with": ["the phases into which the crystal would decompose, in its place", "N₂ gas at 1000 K and 1 bar", "elemental S", "solid BaS₄O₁₃ from the Materials Project", "solid BaSO₄ from the Materials Project"]}, "unpaired_electrons": {"+1": 0, "0": 1, "-1": 0}, "capture_of_a_carrier": {"charge_before": 0, "captures": "electron", "zero_phonon_line_eV": 4.51, "relaxation_energy_eV": 1.59, "mean_phonon_energy_meV": 85, "huang_rhys_factor": null, "classical_barrier_to_nonradiative_capture_eV": 1.34, "emission_peak_if_radiative_eV": 2.92, "emission_width_at_300_K_eV": 0.9}}, "structure": {"cell": {"a": 5.202, "b": 8.038, "c": 10.257, "alpha": 99.65, "beta": 103.44, "gamma": 108.95}, "sites": [["Ba", "1a", 0, 0, 0], ["Ba", "1h", 0.5, 0.5, 0.5], ["S", "2i", -0.007, 0.6942, 0.2783], ["S", "2i", 0.1703, 0.6917, 0.7803], ["O", "2i", 0.0018, 0.8039, 0.18], ["O", "2i", 0.195, 0.2939, 0.6408], ["O", "2i", -0.1075, 0.7036, 0.7744], ["O", "2i", 0.1736, 0.5161, 0.8345], ["O", "2i", 0.2658, 0.6976, 0.3536], ["O", "2i", 0.2116, 0.6646, 0.6448], ["O", "2i", 0.3993, 0.8399, 0.8903]], "relaxed_in": "r²SCAN", "starting_structure": "a guess, made by putting other elements into another crystal's structure, and relaxing or resizing it with learned potentials"}, "ground_state": {"method": "r²SCAN", "program": "our DFT code", "energy_above_hull_meV_per_atom": 14, "magnetic_order": "none"}, "notes_on_the_results": {"notes": ["Aligned by the mean electrostatic potential, HSE06's valence-band top lies 0.87 eV below r²SCAN's, and its conduction-band bottom 0.26 eV above r²SCAN's, whose gap is 5.89 eV with the supercell's settings. Unless it is said below, a deep level stays put while those edges move, so its depth changes by that edge's shift.", "At a charge of −1, it has 2 S at 1.56 to 1.62 Å, where O had 2 S at 1.61 to 1.70 Å. At a charge of 0, with one unpaired electron and 63% of the atoms' spin on one N, it has 2 S at 1.67 Å, where O had 2 S at 1.61 to 1.70 Å. At a charge of +1, it has 1 O at 1.63 Å and 2 S at 1.66 to 1.77 Å, where O had 2 S at 1.61 to 1.70 Å, and lies 0.5 Å off the site.", "These energies put the crystal 14 meV per atom above its competing phases of other formulas, which is within the functional's error, so it is taken as level with them, which narrows the chemical potentials' range or fixes them.", "At a charge of 0 the defect can capture an electron from the conduction-band bottom, which frees 4.51 eV. The atoms then move, by 5.2 amu^½ Å in mass-weighted distance, and give 1.59 eV to phonons, so the emission peaks at 2.92 eV. Of that relaxation, 0.55 eV is the correction for the cell's size, mostly for the ions' polarisation beyond it. The motion and its forces are only those within the cell. By the forces that set off that motion, the phonons' mean energy is 85 meV, and so the Huang–Rhys factor is 19. That makes the band 0.87 eV wide at half its height in the cold, and 0.90 eV at 300 K. The two states' parabolas cross 1.3 eV up, which is the classical barrier to capture without light. Any error in HSE06's gap passes into these energies. Stiff modes rule the phonons' mean energy, and far softer ones the atoms' motion, so that Huang–Rhys factor can't be trusted. The electron is taken from its band's edge, though by this method it first traps itself in this crystal, by at least 3.21 eV, which would lower the zero-phonon line by as much. In our tests in GaN, this method's emission peaks were 0.15 to 0.9 eV too low.", "N₂ and O₂ are taken as no richer than at 1000 K and 1 bar, and all else is at 0 K. With the Fermi level less than 1.29 eV below the conduction-band bottom its energy is below zero, so it would form until it had pushed the Fermi level back.", "The level (+1/0) lies inside r²SCAN's own valence band, and would leave the gap if it moved with that edge to HSE06's. By this method, the last hole at a charge of +1 is bound hardly more deeply, if at all, than one that traps itself in the perfect crystal, which gains 1.37 eV with its self-interaction avoided. So it may belong or pass to the host, and that charge may not be stable. Only the nearest neighbours are listed, so longer bonds may be left out. HSE06 often makes so wide a gap too narrow, by a few tenths of an eV or, in the widest, by over 2 eV, so levels may lie further from one edge or both than is given, and one just inside the true gap may be missed. The edges' error also passes into the formation energies of charged states, and of those with a shallow or localised carrier.", "The remaining notes are on the crystal's structure and ground state.", "The crystal's relaxation moved far from the starting structure."]}, "run_times": {"this_property": ["Our DFT code, r²SCAN single point (20 atoms, 30 k-points): 9 s on 4 vCPUs (AMD EPYC).", "Our DFT code, HSE06 single point with band energies (20 atoms, 18 k-points, bands at 3 k-points): 2.8 min on 16 vCPUs (Intel Xeon).", "Our DFT code, r²SCAN single point with band energies (20 atoms, 64 k-points, bands at 4 k-points): 19 s on 16 vCPUs (Intel Xeon).", "Our DFT code, r²SCAN DFPT Γ-point phonons, permittivity and Born charges with their ground state (20 atoms, 30 k-points, further k-points of its own for the field's response): 65 s on 16 vCPUs (AMD EPYC).", "pydefect, finite-size charge corrections, 12 runs: 1 to 3 s each on 4 vCPUs (AMD EPYC), summing to 24 s.", "Its runs, timed or not, include those on the perfect crystal, and any on an element, but not those behind its hull of competing phases."]}}